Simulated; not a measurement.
{"formula": "YTaO4", "space_group": "P2/c", "property": "relaxed structure and ground state", "method": {"name": "r²SCANh", "program": "dft", "in_general": "The crystal is relaxed with density functional theory in a plane-wave PAW code, using r²SCANh, a hybrid of r²SCAN with a tenth of exact exchange, with spin. DFT starts from a learned potential's guess (PET-MAD or PET-OMat) where that lies near the starting structure, and from the starting structure too where the guess goes far. A few collinear magnetic orders are tried wherever a moment survives, and the relaxation keeps the starting symmetry unless such an order lowers it. All this is at 0 K, for perfectly ordered crystals, without zero-point energy, spin–orbit coupling, a Hubbard U or long-range dispersion forces. Here r²SCAN relaxes each crystal first and searches its magnetic orders. r²SCANh then relaxes it again on a coarser k-mesh, and its energy is corrected to the usual mesh by the change that r²SCAN shows between the two. That leaves an error of about 2 meV per atom in an insulator, and up to 20 in a metal. Where both functionals give a crystal no moments and a gap of over 0.15 eV, and r²SCAN shows that the coarser mesh displaces its structure, that is corrected in the same way."}, "values": {"volume_Å3_per_atom": 12.2, "density_g_per_cm3": 7.57, "formation_energy_eV_per_atom": -3.584, "band_gap_eV": 5.5, "least_direct_gap_eV": 5.9, "magnetic_order": "none"}, "structure": {"cell": {"a": 5.108, "b": 5.449, "c": 5.294, "beta": 96.46}, "sites": [["Y", "2e", 0, 0.2335, 0.25], ["Ta", "2f", 0.5, 0.6945, 0.25], ["O", "4g", 0.2514, 0.0845, 0.5995], ["O", "4g", 0.2689, 0.4365, 0.9932]], "relaxed_in": "r²SCANh", "starting_structure": "a measured one from the Crystallography Open Database", "before_relaxation": {"space_group": "P2/c", "cell": {"a": 5.111, "b": 5.451, "c": 5.298, "beta": 96.45}, "sites": [["Y", "2e", 0, 0.2342, 0.25], ["Ta", "2f", 0.5, 0.6944, 0.25], ["O", "4g", 0.252, 0.084, 0.602], ["O", "4g", 0.268, 0.434, 0.989]]}}, "measured": ["Measured at an unlisted temperature: a = 5.111 Å, b = 5.451 Å, c = 5.298 Å and β = 96.45° (Brixner and Chen, Journal of the Electrochemical Society 130, 2435, 1983; COD 1535553). The relaxed volume is 0.2% smaller. In the measured cell, the relaxed fractional coordinates put every atom within 0.03 Å of its measured place."], "notes_on_the_results": {"notes": ["Relaxed YTaO₄: space group P2/c, 12 atoms in the primitive cell, 12.20 Å³ per atom, 7.57 g/cm³", "Neighbours: Y has 8 O at 2.28 to 2.53 Å. Ta has 6 O (2 at 1.86, 2 at 1.98 and 2 at 2.20 Å). O1 has 1 Ta at 1.86 Å and 2 Y at 2.28 and 2.35 Å. O2 has 2 Ta at 1.98 and 2.20 Å and 2 Y at 2.32 and 2.53 Å. The shortest Ta–Ta distance is 3.39 Å, Y–Ta 3.49 Å and Y–Y 3.67 Å.", "Formation energy: −3.584 eV per atom, from hcp Y (space group P6_3/mmc, ferromagnetic in the lowest state that our search found in r²SCANh, unlike the real metal; the moments lower it by about 75 meV per atom), bcc Ta (space group Im-3m) and O₂ molecules.", "Magnetism: no moments.", "r²SCAN had relaxed the crystal to 12.27 Å³ per atom.", "Band gap (r²SCANh): 5.50 eV, indirect, from Γ to a point near k = (0.34, 0.5, 0.36). The least direct gap is 5.90 eV, at a point near k = (0.27, 0.29, 0.3). On this structure r²SCAN's gap is 4.62 eV, and its least direct gap is 5.01 eV. Here k is in the reciprocal axes of the conventional cell."]}, "run_times": {"this_calculation": ["r²SCAN single point, 4 runs (12 atoms): from 8 s (3×3×3 k-mesh) to 24 s (280 k-points) on 4 vCPUs, summing to 56 s.", "r²SCAN relaxation (12 atoms, 72 k-points, 6 steps): 18 s on 4 vCPUs (Intel Xeon).", "r²SCANh relaxation (12 atoms, 3×3×3 k-mesh, 6 steps): 19 s on 16 vCPUs (AMD EPYC).", "r²SCAN single point with band energies (12 atoms, 72 k-points, bands at 148 k-points): 7 s on 16 vCPUs (Intel Xeon).", "r²SCAN single point with band energies, 3 runs (12 atoms, 72 k-points): from 6 s (bands at 15 k-points) to 9 s (bands at 44 k-points) on 4 vCPUs (AMD EPYC), summing to 23 s.", "r²SCANh single point with band energies (12 atoms, 40 k-points, bands at 4 k-points): 13 s on 16 vCPUs (AMD EPYC).", "Together these used 17 vCPU-minutes."]}}